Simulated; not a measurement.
{"formula": "Mg2VRh3", "space_group": "P4/mmm", "property": "optical response and colour of a metal", "method": {"name": "r²SCAN", "program": "dft", "known_error": "In our tests on 21 metals, its reflectance near 633 nm missed the measured one by 4 percentage points in the median, but by 19 to 28 in copper, TiN and AuAl₂, and in an earlier test by 38 in VN."}, "notes": ["The spectrum is that of independent particles, without local fields or spin–orbit coupling. The free electrons' damping isn't calculated, but taken as 0.1 eV. The transitions between bands are smeared by 0.1 eV, and their lifetimes, which would smooth peaks and dips, are left out.", "A reflectance is a flat surface's at normal incidence, and the colour is that of its mirror reflection in daylight. They and ε are means over polarisations. The film is free-standing and has that mean ε, and the sunlight is AM1.5G. The sphere is far smaller than the wavelength, and a value for a range is a mean over photon energy. The dip is the lowest clear local minimum from 390 to 750 nm, and its place is only rough.", "These are the figures of the magnetic order that is given, and can change much with that order. The plasma energy and colour can be far off if the moments are false.", "The lowest plasmon is taken as the first energy at which ε₁ rises through zero with an ε₂ under 2, or under 5 if that zero is sharp. The strongest peak of energy loss can lie far higher. Over 8 eV ε₁ often grazes zero, so the plasmon can be many eV wide, and another zero could have counted. Its energy hasn't been tested against measurement.", "The remaining notes are on the crystal's structure and ground state.", "r²SCAN can give a metal moments that are too large, or that the real one lacks, and can choose the wrong order."], "caution": "The crystal's structure or ground state is in some doubt; see the notes after the results.", "structure": {"cell": {"a": 3.036, "c": 9.314}, "sites": [["Mg", "2g", 0, 0, 0.3364], ["V", "1a", 0, 0, 0], ["Rh", "1d", 0.5, 0.5, 0.5], ["Rh", "2h", 0.5, 0.5, 0.1543]], "relaxed_in": "r²SCAN", "starting_structure": "a calculated one from the Alexandria database"}, "values": {"unscreened_plasma_energy_of_free_electrons_eV": 3.15, "least_unscreened_plasma_energy_over_polarisations_eV": 2.16, "polarisation_of_plasmon_and_onset": "across c", "lowest_plasmon_eV": 13.49, "interband_onset_eV": null, "reflectance_percent": {"450 nm": 54, "550 nm": 55, "633 nm": 58, "650 nm": 58}, "permittivity_at_633_nm": {"ε1": -0.18, "ε2": 26}, "dip_in_reflectance": {"wavelength_nm": 470, "reflectance_percent": 53}, "interband_ε2": {"0.5 eV": 66, "0.75 eV": 50, "1 eV": 50, "1.25 eV": 36, "1.5 eV": 29, "2 eV": 25, "3 eV": 18, "5 eV": 7.3}, "plasmonic_quality_−ε1/ε2_at_633_nm": 0.01, "colour_CIELAB": {"L*": 80, "a*": 2, "b*": 2, "C*": 3}, "sunlight_absorbed_by_an_opaque_piece_percent": 39, "daylight_through_a_10_nm_film_percent": 20, "width_of_hyperbolic_range_eV": 0.0, "absorption_of_a_small_sphere_in_water_um2_per_um3": {"400 to 700 nm": 13, "700 to 1350 nm": 4.4}, "mean_interband_ε2_from_800_to_2500_nm": 45}, "ground_state": {"method": "r²SCAN", "program": "dft", "energy_above_hull_meV_per_atom": 39, "magnetic_order": "antiferromagnetic", "kind_of_order_is_decided_in_this_method": false}, "notes_on_the_results": {"notes": ["The free electrons' plasma energy is 3.15 eV (3.5 across c and 2.2 along c). The plasmon is given for light polarised across c, where the crystal conducts best. That polarisation's ε₁ first rises through zero at 1.36 eV, but with an ε₂ of 28 that is too damped to count as a plasmon. The lowest zero that is sharp, or has little loss, is the plasmon at 13.49 eV.", "For light polarised across c, the ε₂ of the transitions between bands is already over 1 at 0.3 eV, the lowest energy that is looked at, so no onset is given. A clear window, in which it stays under 1 just above the plasmon, is looked for only where the plasmon lies under 5 eV.", "At 633 nm, by axis, ε is 1.8 + 28i across c and −4.1 + 20i along c.", "The absorption of a small sphere of it in water has no strong, clear peak between 0.5 and 5 eV, but rises to 71 μm² per μm³ by 5 eV. The sphere's plasmon needs ε₁ near −3.5 and a small ε₂.", "From 0.38 eV to 1.05 eV, ε₁ is negative for one polarisation and positive for another, and that is the widest of several such stretches. But to count as hyperbolic it has to be larger in size than ε₂ in both, and no such range is 0.05 eV wide. Within that stretch it comes nearest at 0.66 eV, where ε is −11 + 55i across c and 11 + 58i along c.", "The remaining notes are on the crystal's structure and ground state.", "The crystal lies 39 meV per atom above another structure of this formula, one built by analogy with a form of Mg₂TiRh₃, in space group Cmmm.", "The magnetic order is undecided, since the lowest states are too close to rank with confidence."]}, "run_times": {"this_property": ["r²SCAN single point with independent-particle optics (12 atoms, 512 k-points, 94 empty bands, spin-polarised): 22 min on 16 vCPUs (AMD EPYC)."]}}